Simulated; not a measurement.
{"formula": "Mg2NbNi3Sb3", "space_group": "Cc", "property": "Mössbauer parameters", "of": {"nucleus": "121Sb"}, "method": {"name": "r²SCAN", "program": "dft", "known_error": "In our tests its isomer shifts missed 16 measured ones by 0.5 mm/s on average, and its quadrupole couplings missed 83 measured ones of various elements, three of them Sb's, by 10% in the median."}, "notes": ["The parameters are for atoms at rest. Velocities are for the γ ray of 37.13 keV. The coupling is eQVzz, for the ground level's tabulated quadrupole moment Q of −543 mb (Stone, IAEA, INDC(NDS)-0833, 2021). A site's number counts its element's sites in the structure's order.", "The isomer shift is against InSb, from the density at the nucleus by a straight line that is fitted to the measured shifts of 16 sites. In our tests that line put InSb itself at +0.47 mm/s, and not at zero. How well it ranks similar crystals hasn't been tested.", "Spin–orbit coupling is left out, which can move the gradients at and beside Sb. In our tests it moved some heavy elements' by next to nothing, and Bi's in Bi₂Se₃ by over half."], "caution": "The crystal's structure or ground state is in some doubt; see the notes after the results.", "structure": {"cell": {"a": 7.361, "b": 12.738, "c": 7.344, "beta": 109.42}, "sites": [["Mg", "4a", 0, 0.0835, 0], ["Mg", "4a", 0.0048, 0.2507, 0.5004], ["Nb", "4a", 0.0059, 0.4169, 0.004], ["Ni", "4a", 0.3628, 0.4162, 0.1212], ["Ni", "4a", 0.3844, 0.2416, 0.6216], ["Ni", "4a", 0.3881, 0.0762, 0.1369], ["Sb", "4a", 0.2465, 0.0839, 0.7541], ["Sb", "4a", 0.2548, 0.2477, 0.2506], ["Sb", "4a", 0.258, 0.4131, 0.7489]], "relaxed_in": "r²SCAN", "starting_structure": "a calculated one from the Open Quantum Materials Database"}, "values": {"sites": {"Sb1": {"isomer_shift_mm_per_s": 2.36, "quadrupole_coupling_mm_per_s": -2.18, "Vzz_1e21_V_per_m2": 4.96, "asymmetry": 0.62, "Vzz_axis": "at 33° to its shortest bond (to Ni)"}, "Sb2": {"isomer_shift_mm_per_s": 2.44, "quadrupole_coupling_mm_per_s": 2.16, "Vzz_1e21_V_per_m2": -4.93, "asymmetry": 0.6, "Vzz_axis": "at 40° to its shortest bond (to Ni)"}, "Sb3": {"isomer_shift_mm_per_s": 2.42, "quadrupole_coupling_mm_per_s": -2.47, "Vzz_1e21_V_per_m2": 5.64, "asymmetry": 0.17, "Vzz_axis": "at 21° to its shortest bond (to Ni)"}}, "mean_isomer_shift_mm_per_s": 2.41}, "ground_state": {"method": "r²SCAN", "program": "dft", "energy_above_hull_meV_per_atom": 0, "magnetic_order": "none"}, "notes_on_the_results": {"notes": ["By Löwdin's projections, Sb1's valence shell holds 1.64 s and 4.12 p electrons, of which the p orbital along the axis of Vzz holds 1.36 electrons, and the two across it 1.38 each on average; Sb2's valence shell holds 1.63 s and 4.10 p electrons, of which the p orbital along the axis of Vzz holds 1.32 electrons, and the two across it 1.39 each on average; Sb3's valence shell holds 1.64 s and 4.12 p electrons, of which the p orbital along the axis of Vzz holds 1.35 electrons, and the two across it 1.38 each on average. These counts move charge from anions to cations, so they compare only between sites with like neighbours, and to about 0.03 electron. In our tests an imbalance of under 0.2 electron followed the gradient poorly. In a few test crystals an s electron was worth about −19 mm/s of shift, and a p electron +1.", "The remaining notes are on the crystal's structure and ground state.", "Without spin–orbit coupling, a narrow gap in r²SCAN of a compound of Sb, Te, Hg or Tl can be too wide as well as too narrow."]}, "run_times": {"this_property": ["r²SCAN single point with electric field gradients (18 atoms, 5×5×5 k-mesh): 33 s on 16 vCPUs (Intel Xeon).", "r²SCAN single point (18 atoms, 5×5×5 k-mesh): 36 s on 16 vCPUs (AMD EPYC).", "Together these used 18 vCPU-minutes."]}}